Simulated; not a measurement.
{"title": "Selective deposition: H₂ [hydrogen] on what MoO₂(acac)₂ [bis(acetylacetonato)dioxomolybdenum] leaves on amorphous Ta₂O₅ with 4.7 OH per nm²", "notation": "A star marks what is bound to the surface. ·H marks a molecule or ligand that has taken up a hydrogen. acac is acetylacetonato. ·H₂ marks one that has taken up two. Where an atom is called the face's, it may be the fragment's.", "series": [{"series": "Selective deposition: H₂ [hydrogen] on what MoO₂(acac)₂ [bis(acetylacetonato)dioxomolybdenum] leaves on each surface", "what_changes": "the surface"}, {"series": "Selective deposition: H₂ [hydrogen] on what each precursor leaves on amorphous Ta₂O₅ with 4.7 OH per nm²", "what_changes": "the precursor"}, {"series": "Selective deposition: each co-reactant on what MoO₂(acac)₂ [bis(acetylacetonato)dioxomolybdenum] leaves on amorphous Ta₂O₅ with 4.7 OH per nm²", "what_changes": "the co-reactant"}], "method": {"slab": "The slab was cut from a glass that the learned potential PET-MAD-S 1.6 quenched from the melt, and that r²SCAN+rVV10 relaxed to zero stress. Its lower part is held, and carries three split water molecules. That potential placed the water, and annealed the slab, and r²SCAN+rVV10 then chose among several forms. It carries the product of the fastest first reaction that was found, O–H* + MoO₂(acac)₂ → O–MoO₂(acac)* + Hacac. For this record DFT relaxed all but the 49 held atoms of the slab's 118 (MoTa₂₄C₅H₁₈O₇₀), in a periodic cell of 11.13 by 11.42 Å at 92° (1.27 nm²) that is 27.5 Å high.", "dft": "Plane-wave PAW DFT, with a cutoff of 540 eV (around which the plane waves fade out), the Γ point alone, Gaussian smearing of 0.01 eV and a dipole correction. Each gas is one molecule in a box, at the same cutoff. Structures were converged on r²SCAN+rVV10's own forces, to 0.03 eV/Å unless a doubt says otherwise, by our optimiser, in which a learned potential only chooses the next point. Each energy is then a single point with a search for lower electronic states, magnetic ones included. The values in HSE06-D3(BJ), optB88-vdW, rev-vdW-DF2 and ωB97M-V are such single points on r²SCAN+rVV10's structures, and not those methods' own minima or saddles.", "search_for_poses": "The bound state is the lowest unreacted one that the searches for reactions met, so only places near the reacting sites were tried.", "search_for_reactions": "The sorts of reaction were chosen by rule, from the molecule's groups and the face's sites. Each was searched with the potential PET-MAD (PET-MAD-S 1.6, learned from r²SCAN without spin), with D3(BJ) added, from many docked starts at a few sites of each kind, by climbing from half-made bonds and by driving them. A second search with a learned potential proposed further paths. DFT followed the likeliest paths of the likeliest sorts, going by their tops and by how firmly their products are held. A product is its own path's, and a lower one may lie at another site. A saddle has a negative curvature in DFT, and was followed down on both sides. No barrier was searched for between the gas, the bound state and a path's own start. A lower path, or another reaction altogether, may exist.", "warnings": "The optimiser's points go through the program's interface for dynamics, which can warn of a trajectory's energy whenever the search jumps to an unrelated structure. A real change of electronic state at a given structure shows against its single point, and is then listed as a doubt.", "states": "All of these are r²SCAN+rVV10's, unless a key names another method. An atom's number is its place in the cell, and a bonded neighbour is any atom within about 1.3 times the sum of the covalent radii, which at a saddle can be a mere contact. Energies count from the surface before the step, with any arriving gas far away. An imaginary wavenumber is from DFT's curvature along a direction that the optimiser's model gave, so its size is a lower limit. A slab's gap and edges are those of the whole thin slab at its k-points, surface states and underside included, so they aren't the material's own. Where a molecule has no bound empty level, its LUMO is a state of its box. The dipole is the whole cell's, and is positive where its positive end is on top. Lists of vibrations hold the other atoms still, and so can give a smaller imaginary one. Positions are those of the molecule and the atoms that hold it, with the vacuum along +z."}, "known_errors": ["This method's transition states missed our check against measurements: r²SCAN+rVV10 put 18 of 19, mostly of small molecules on silicon and metals, lower against the gas than experiments do, and was off by 0.38 eV on average (76% of their mean size, or 3.7 decades in a rate at 250 °C), and rev-vdW-DF2 by 0.30 eV (59%). A second check judged r²SCAN+rVV10's mean errors by pass marks that we fixed beforehand. Its measurements are mostly of small molecules, and its desorptions mostly of weakly bound ones, near 200 K. The 55 free-energy barriers to desorption from metals were 22% off, mostly too high, which passes, but is no better than guessing one value for all (rev-vdW-DF2 was 30% off, mostly too low, and misses). Without Au and Ag r²SCAN+rVV10's error is 32%, which would miss. The 31 on bare oxides and graphite were 18% off, which passes (rev-vdW-DF2 was 29% off, and misses). The 20 prefactors of desorption were 1.5 decades off, mostly too high, which only just passes, but is no better than guessing one value for all. The 16 free-energy barriers to a first reaction on metals were 26% off, mostly too low, which misses (rev-vdW-DF2 was 26% off, mostly too low, and misses). The 14 free-energy barriers to a layer's decomposition on metals were 51% off, mostly too high, which misses, and is no better than guessing one value for all (rev-vdW-DF2 was 50% off, and misses). The worst was four times too high, in a perfect layer that left its fragments no free site, and 3 more layers gave no value. The 10 chances that a precursor reacts at a collision were 4.2 decades off, too high in 8, which misses, and is no better than guessing one value for all (rev-vdW-DF2 was 4.0 decades off, too high in 8, and misses). About half of those references are our estimates from the dose that saturates a face, whereas the calculation is for its best site. The 12 chances that H₂ or CH₄ reacts at a collision with a metal were 1.6 decades off, too high in 12, which passes (rev-vdW-DF2 was 1.0 decades off, too high in 10, and passes). The 43 full layers' densities were 27% off, which misses. On metals the outcome was right for 42 of 43 molecules that react on heating, and 18 of 27 that leave whole, which misses. Another 5 of its slowest cases hadn't ended. No rate was checked for a precursor of Mo, Ru or Hf, on a native oxide, or for any precursor on a layer.", "In r²SCAN+rVV10, 39 bound states moved by 0.02 eV on average (1% of the binding), and by 0.2 eV at most. The tops of 34 fastest reactions moved by 0.11 eV (11% of the barrier): four were lower by 0.1 to 0.5 eV, and three were higher, the worst by 0.8 and 1.2 eV. Once a slower reaction's top fell by 0.5 eV, which made it the fastest. Both searches share their potentials and their rules for sites, so they can miss the same path.", "Outside the rates, energies are electronic ones, extrapolated to no smearing, with no zero-point, thermal or entropy terms and no spin–orbit coupling. They hold for this slab and coverage, and the slab's size wasn't varied for this case.", "The face is one ideal slab, without steps, defects or impurities other than any that its description names, and it carries one such molecule in each cell.", "These are calculated steps on ideal slabs, and no forecast of whether or where a film grows, even where the methods agree. A rule that we built on such steps called 22 of 50 published cases of selective deposition rightly (44%), where always saying “no selectivity” gets 25.", "The Ta₂O₅ slab isn't in its lowest form. The values here count from the slab as it was prepared, unless they say otherwise."], "binding": {"reference": "The binding counts from another form of the surface, 0.02 eV below the prepared one in r²SCAN+rVV10, which was met in this search, so that the surface's own rearrangement isn't taken for binding. “The surface alone” below is that form, whose levels and dipole can differ from the prepared one's.", "value": {"quantity": "adsorption energy, which is negative where it binds. With its sign turned it's the barrier to desorption, if none lies in the way of adsorption", "eV": {"r²SCAN+rVV10": -0.12, "HSE06-D3(BJ)": -0.14, "optB88-vdW": -0.14, "rev-vdW-DF2": -0.11, "ωB97M-V": -0.14}, "agreement": "The slab's 5 methods with dispersion agree on the sign, and span 0.03 eV, or 25% of r²SCAN+rVV10's value."}, "held_by": "no bond or hydrogen bond, going by distances", "shortest_distances_Å": {"its H to the face's H": 2.15}, "states": {"the surface alone": {"bonded_neighbours_Å": {"H101": "O84 0.97"}, "bader_charges_e": {"H101": 0.6}, "gap_eV": {"r²SCAN+rVV10": 3.12, "HSE06-D3(BJ)": 3.91}, "band_edges_from_the_vacuum_eV": {"r²SCAN+rVV10": {"highest_filled": -6.82, "lowest_empty": -3.7}, "HSE06-D3(BJ)": {"highest_filled": -7.32, "lowest_empty": -3.41}}, "dipole_e_Å": 0.19}, "the free molecule": {"bonded_neighbours_Å": {"H119": "H120 0.74", "H120": "H119 0.74"}, "bader_charges_e": {"H119": 0.0, "H120": 0.0}, "homo_lumo_gap_eV": {"r²SCAN+rVV10": 10.91, "HSE06-D3(BJ)": 11.49}}, "the bound molecule": {"bonded_neighbours_Å": {"H101": "O84 0.97", "H119": "H120 0.75", "H120": "H119 0.75"}, "bader_charges_e": {"H101": 0.6, "H119": -0.02, "H120": 0.03, "sum over the atoms from the gas": 0.01}, "gap_eV": {"r²SCAN+rVV10": 3.11, "HSE06-D3(BJ)": 3.91}, "dipole_e_Å": 0.2}}, "vibrations": {"method": "r²SCAN+rVV10, harmonic, with imaginary wavenumbers written as negative", "moving_atoms": "H2", "zero_point_energy_less_the_reactants_eV": 0.07, "wavenumbers_per_cm": [4341, 425, 292, 203, 136, 123]}, "positions_Å": "O84 -5.54 9.68 15.93; H101 -4.90 9.08 16.34; H119 -3.73 8.11 17.97; H120 -3.40 7.90 17.33"}, "reactions": [{"sort": "transfer of its hydrogen to the fragment's acac", "equation": "MoO₂(acac)* + H₂ → MoHO₂* + Hacac", "reacting_bonds": {"where_the_path's_search_began": "at the grafted Mo, with the molecule's hydrogen going straight to the acac", "bonds_to_form": ["H120–O107", "Mo102–H119"], "bonds_to_break": ["H119–H120"], "bonds_free_to_break_or_stay": ["Mo102–O107", "Mo102–O111"]}, "outcome": "One saddle was found on the path.", "reference": "Its energies count from another form of the surface, 0.02 eV below the prepared one in r²SCAN+rVV10.", "values": [{"quantity": "barrier, from the bound molecule to the highest saddle", "eV": {"r²SCAN+rVV10": 1.4, "HSE06-D3(BJ)": 1.37, "optB88-vdW": 1.4, "rev-vdW-DF2": 1.34, "ωB97M-V": 1.55}, "agreement": "The slab's 5 methods with dispersion span 0.21 eV, or 15% of r²SCAN+rVV10's value."}, {"quantity": "energy of the highest saddle, from the reactants apart", "eV": {"r²SCAN+rVV10": 1.28, "HSE06-D3(BJ)": 1.22, "optB88-vdW": 1.27, "rev-vdW-DF2": 1.24, "ωB97M-V": 1.42}, "agreement": "The slab's 5 methods with dispersion agree on the sign, and span 0.20 eV, or 16% of r²SCAN+rVV10's value."}, {"quantity": "reaction energy with all the products on the surface, from the reactants apart", "eV": {"r²SCAN+rVV10": 0.08, "HSE06-D3(BJ)": -0.05, "optB88-vdW": 0.14, "rev-vdW-DF2": 0.16, "ωB97M-V": -0.14}, "agreement": "The slab's 5 methods with dispersion disagree on the sign, and span 0.30 eV, about a value near zero."}, {"quantity": "reaction energy with the by-product in the gas, from the reactants apart", "eV": {"r²SCAN+rVV10": 1.75, "HSE06-D3(BJ)": 1.64, "optB88-vdW": 1.86, "rev-vdW-DF2": 1.56, "ωB97M-V": 1.56}, "agreement": "The slab's 5 methods with dispersion agree on the sign, and span 0.30 eV, or 17% of r²SCAN+rVV10's value."}, {"quantity": "desorption energy of the by-product, which includes the surface's relaxation afterwards, with no barrier searched for", "eV": {"r²SCAN+rVV10": 1.67, "HSE06-D3(BJ)": 1.69, "optB88-vdW": 1.72, "rev-vdW-DF2": 1.4, "ωB97M-V": 1.7}, "agreement": "The slab's 5 methods with dispersion agree on the sign, and span 0.32 eV, or 19% of r²SCAN+rVV10's value."}], "states": [{"state": "the path's start", "is": "a minimum", "energy_eV": -0.06, "lengths_Å": {"H120–O107": 3.11, "Mo102–H119": 3.6, "H119–H120": 0.74, "Mo102–O107": 2.03, "Mo102–O111": 2.08}}, {"state": "the saddle", "is": "a saddle", "energy_eV": 1.28, "lengths_Å": {"H120–O107": 1.34, "Mo102–H119": 1.96, "H119–H120": 0.91, "Mo102–O107": 3.17, "Mo102–O111": 1.98}, "angles_deg": {"H119–H120–O107": 172, "Mo102–O107–H120": 37, "H120–H119–Mo102": 95, "O107–Mo102–H119": 45, "O111–Mo102–H119": 74}, "imaginary_wavenumber_per_cm": 774, "bonded_neighbours_Å": {"Mo102": "O103 1.68, O104 1.77, O97 1.80, O111 1.98, H119 1.96", "O107": "C106 1.27", "O111": "C109 1.30, Mo102 1.98", "H119": "H120 0.91, Mo102 1.96", "H120": "H119 0.91"}, "bader_charges_e": {"Mo102": 2.69, "O107": -1.18, "O111": -1.21, "H119": -0.35, "H120": 0.39}, "gap_eV": {"r²SCAN+rVV10": 2.91, "HSE06-D3(BJ)": 3.69}, "dipole_e_Å": 0.18}, {"state": "the path's end", "is": "a minimum", "energy_eV": 0.08, "lengths_Å": {"H120–O107": 1.01, "Mo102–H119": 1.7, "H119–H120": 3.56, "Mo102–O107": 4.39, "Mo102–O111": 2.28}, "bonded_neighbours_Å": {"Mo102": "O103 1.69, O104 1.79, O97 1.80, O111 2.28, H119 1.70", "O107": "H120 1.01, C106 1.32", "O111": "C109 1.28, Mo102 2.28", "H119": "Mo102 1.70", "H120": "O107 1.01"}, "bader_charges_e": {"Mo102": 2.55, "O107": -1.2, "O111": -1.23, "H119": -0.3, "H120": 0.66}, "gap_eV": {"r²SCAN+rVV10": 3.27, "HSE06-D3(BJ)": 4.21}, "dipole_e_Å": 0.22}, {"state": "the surface after the step", "is": "a minimum", "lengths_Å": {"Mo102–H119": 1.71}, "bonded_neighbours_Å": {"Mo102": "O103 1.69, O97 1.77, O104 1.77, H119 1.71", "H119": "Mo102 1.71"}, "bader_charges_e": {"Mo102": 2.52, "H119": -0.32}, "gap_eV": {"r²SCAN+rVV10": 3.12, "HSE06-D3(BJ)": 4.25}, "band_edges_from_the_vacuum_eV": {"r²SCAN+rVV10": {"highest_filled": -7.09, "lowest_empty": -3.97}, "HSE06-D3(BJ)": {"highest_filled": -7.86, "lowest_empty": -3.61}}, "dipole_e_Å": 0.1}, {"state": "the leaving gas", "is": "a molecule of C₅H₈O₂", "lengths_Å": {"H120–O107": 1.03}, "bonded_neighbours_Å": {"O107": "H120 1.03, C106 1.31", "O111": "C109 1.25", "H120": "O107 1.03"}, "bader_charges_e": {"O107": -1.2, "O111": -1.2, "H120": 0.64}, "homo_lumo_gap_eV": {"r²SCAN+rVV10": 4.08, "HSE06-D3(BJ)": 4.96}}], "vibrations_at_its_top": {"method": "r²SCAN+rVV10, harmonic, with imaginary wavenumbers written as negative", "moving_atoms": "C5H9O2", "zero_point_energy_less_the_reactants_eV": 0.11, "wavenumbers_per_cm": [3186, 3148, 3138, 3095, 3090, 3019, 3009, 2131, 1584, 1544, 1503, 1473, 1468, 1461, 1445, 1394, 1380, 1376, 1292, 1226, 1207, 1072, 1047, 1043, 1034, 1029, 963, 931, 841, 743, 680, 647, 567, 519, 447, 380, 306, 228, 199, 165, 163, 151, 112, 94, 70, 61, 53, -752]}, "positions_Å": {"the saddle": "O97 1.81 5.03 15.94; Mo102 0.71 4.70 17.33; O103 0.62 6.13 18.23; O104 -0.89 4.39 16.66; C105 0.82 -0.39 16.92; C106 1.11 0.97 17.48; O107 0.10 1.64 17.85; C108 2.47 1.39 17.54; C109 2.96 2.64 17.88; C110 4.41 2.92 17.95; O111 2.21 3.67 18.14; H112 1.71 -1.00 16.80; H113 0.34 -0.26 15.95; H114 0.11 -0.89 17.58; H115 3.21 0.63 17.32; H116 4.99 2.02 18.17; H117 4.74 3.32 16.98; H118 4.61 3.68 18.70; H119 -0.06 3.66 18.81; H120 0.08 2.85 18.42", "the surface after the step": "O97 1.94 5.00 15.92; Mo102 0.64 5.09 17.12; O103 0.66 6.57 17.93; O104 -0.99 4.47 16.82; H119 1.14 4.04 18.37"}}, {"sort": "transfer of its hydrogen to the fragment's O", "equation": "MoO₂(acac)* + H₂ → MoHO(OH)(acac)*", "reacting_bonds": {"where_the_path's_search_began": "at the grafted Mo, with the molecule's hydrogen going straight to the O", "bonds_to_form": ["H120–O103", "Mo102–H119"], "bonds_to_break": ["H119–H120"]}, "outcome": "One saddle was found on the path.", "reference": "Its energies count from another form of the surface, 0.02 eV below the prepared one in r²SCAN+rVV10.", "values": [{"quantity": "barrier, from the bound molecule to the highest saddle", "eV": {"r²SCAN+rVV10": 1.6, "HSE06-D3(BJ)": 1.74, "optB88-vdW": 1.69, "rev-vdW-DF2": 1.6, "ωB97M-V": 1.8}, "agreement": "The slab's 5 methods with dispersion span 0.20 eV, or 12% of r²SCAN+rVV10's value."}, {"quantity": "energy of the highest saddle, from the reactants apart", "eV": {"r²SCAN+rVV10": 1.48, "HSE06-D3(BJ)": 1.6, "optB88-vdW": 1.55, "rev-vdW-DF2": 1.49, "ωB97M-V": 1.66}, "agreement": "The slab's 5 methods with dispersion agree on the sign, and span 0.18 eV, or 12% of r²SCAN+rVV10's value."}, {"quantity": "reaction energy with all the products on the surface, from the reactants apart", "eV": {"r²SCAN+rVV10": 0.7, "HSE06-D3(BJ)": 0.74, "optB88-vdW": 0.78, "rev-vdW-DF2": 0.77, "ωB97M-V": 0.64}, "agreement": "The slab's 5 methods with dispersion agree on the sign, and span 0.14 eV, or 20% of r²SCAN+rVV10's value."}], "notes": ["HSE06-D3(BJ)'s values are less sure, since the program warned of the path's end (dispersion reference change)."], "states": [{"state": "the saddle", "is": "a saddle", "energy_eV": 1.48, "lengths_Å": {"H120–O103": 1.18, "Mo102–H119": 1.96, "H119–H120": 1.13}, "angles_deg": {"H119–H120–O103": 141, "H120–H119–Mo102": 72}, "imaginary_wavenumber_per_cm": 1437, "bonded_neighbours_Å": {"Mo102": "O104 1.77, O97 1.78, O103 1.81, O107 2.05, O111 2.10, H120 1.93, H119 1.96", "O103": "H120 1.18, Mo102 1.81", "H119": "Mo102 1.96", "H120": "O103 1.18, Mo102 1.93"}, "bader_charges_e": {"Mo102": 2.75, "O103": -0.95, "H119": -0.4, "H120": 0.43, "sum over the atoms from the gas": 0.04}, "gap_eV": {"r²SCAN+rVV10": 2.74, "HSE06-D3(BJ)": 3.53}, "dipole_e_Å": 0.25}, {"state": "the path's end", "is": "a minimum", "energy_eV": 0.7, "lengths_Å": {"H120–O103": 0.96, "Mo102–H119": 1.72, "H119–H120": 2.42}, "bonded_neighbours_Å": {"Mo102": "H119 1.72, O104 1.75, O97 1.83, O103 1.87, O107 1.96, O111 2.23", "O103": "H120 0.96, Mo102 1.87", "H119": "Mo102 1.72", "H120": "O103 0.96"}, "bader_charges_e": {"Mo102": 2.67, "O103": -1.07, "H119": -0.29, "H120": 0.61, "sum over the atoms from the gas": 0.32}, "gap_eV": {"r²SCAN+rVV10": 2.61, "HSE06-D3(BJ)": 3.45}, "dipole_e_Å": 0.53}]}], "other_sorts_that_were_searched": [{"sort": "addition of its H–H to the fragment's oxygen", "equation": "MoO₂(acac)* + H₂ → (MoO₂(acac)·H₂)*, with its H–H bond parted", "outcome": "The potential ranked it behind those above, so DFT didn't follow it."}], "rates": {"about": "Rates are by transition-state theory, from each named method's energies on r²SCAN+rVV10's structures, with a value for each temperature. The spread is the range of the methods' logarithms. rev-vdW-DF2 and optB88-vdW are close kin, so their agreement shows little. Gases are ideal, with their translation, rigid rotation, symmetry number and spin. Calculated vibrations are r²SCAN+rVV10's harmonic ones, of the whole molecule and of the surface's light atoms that it engages. A small imaginary one counts as real, and any under 50 cm⁻¹ is raised to that. Estimated vibrations come from a rule of ours, which turns a gas's rigid motions into soft vibrations and is fitted to calculated ones, so their prefactors are only typical ones. On 919 calculated states, most of them outside that fit, it misses the free energy's thermal part by 12% on average (about 13-fold in a rate at 280 °C), and by far more with bulky ligands, so it's shifted to match a like calculated state where there is one. Where H₂ meets a precursor's fragment, the estimate for a top or an added product is instead the median of the like calculated ones, which misses those by 7% on average. Every site is taken to cover 0.2 nm², to match the calculated one, to ignore its neighbours and to trap each molecule that strikes it while it's empty. Desorption follows from that by detailed balance. “At once” marks a constant over kT/h, about 10¹³ s⁻¹, where this theory fails and no spread is given. A reaction's rate is how fast an unreacted site is converted for good, if that were its only reaction. A product can fall back until its by-product leaves, or until a further step uses it up, which is assumed to take a second. Only the time that a site spends unreacted is counted, so a rate can exceed that step's. The rate includes the wait for a molecule, so it can't exceed the collisions, and methods that all reach that limit may still differ on the barrier. Tunnelling, other conformers and a weakly bound molecule's free gliding are left out, so the spread isn't the whole error. These are single steps on an ideal face, and not rates of growth.", "celsius": [150, 250, 350, 450], "log10_collisions_with_a_site_per_second": [5.3, 5.2, 5.2, 5.1], "the_whole_molecule": {"vibrations": "calculated", "entropy_of_adsorption_J_per_mol_K_at_250_C_and_1_bar": -82, "desorption": {"log10_prefactor_per_second_at_250_C": 13.3, "arrhenius_activation_energy_eV_at_250_C": {"r²SCAN+rVV10": 0.02, "optB88-vdW": 0.04, "HSE06-D3(BJ)": 0.05, "ωB97M-V": 0.04}, "log10_rate_constant_per_second": {"r²SCAN+rVV10": ["at once", 13.0, 13.0, 13.1], "rev-vdW-DF2": ["at once", "at once", "at once", 13.1], "optB88-vdW": [12.7, 12.8, 12.9, 12.9], "HSE06-D3(BJ)": [12.7, 12.8, 12.9, 12.9], "ωB97M-V": [12.7, 12.9, 12.9, 12.9], "spread": [null, null, null, 0.2]}}, "log10_share_of_sites_taken_if_it_did_not_react": {"r²SCAN+rVV10": [-7.7, -7.8, -7.9, -7.9], "rev-vdW-DF2": [-7.8, -7.9, -8.0, -8.0], "optB88-vdW": [-7.5, -7.6, -7.7, -7.8], "HSE06-D3(BJ)": [-7.4, -7.6, -7.7, -7.7], "ωB97M-V": [-7.5, -7.6, -7.7, -7.8], "spread": [0.4, 0.3, 0.3, 0.3]}}, "reactions": [{"equation": "MoO₂(acac)* + H₂ → MoHO₂* + Hacac", "vibrations": "calculated", "over_its_transition_state_from_the_bound_molecule": {"log10_prefactor_per_second_at_250_C": 11.2, "arrhenius_activation_energy_eV_at_250_C": {"r²SCAN+rVV10": 1.37, "rev-vdW-DF2": 1.32, "optB88-vdW": 1.38, "HSE06-D3(BJ)": 1.34, "ωB97M-V": 1.53}, "log10_rate_constant_per_second": {"r²SCAN+rVV10": [-5.2, -2.0, 0.1, 1.6], "rev-vdW-DF2": [-4.5, -1.5, 0.5, 2.0], "optB88-vdW": [-5.3, -2.1, 0.0, 1.5], "HSE06-D3(BJ)": [-4.8, -1.7, 0.3, 1.8], "ωB97M-V": [-7.1, -3.6, -1.2, 0.5], "spread": [2.6, 2.1, 1.7, 1.5]}}, "log10_reverse_rate_constant_per_second": {"r²SCAN+rVV10": [0.7, 3.3, 5.0, 6.2], "rev-vdW-DF2": [2.2, 4.4, 6.0, 7.1], "optB88-vdW": [1.6, 4.0, 5.6, 6.7], "HSE06-D3(BJ)": [-0.2, 2.5, 4.4, 5.7], "ωB97M-V": [-3.6, -0.2, 2.1, 3.7], "spread": [5.8, 4.6, 3.9, 3.4]}, "desorption_of_its_by_product": {"log10_prefactor_per_second_at_250_C": 19.2, "arrhenius_activation_energy_eV_at_250_C": {"r²SCAN+rVV10": 1.55, "rev-vdW-DF2": 1.28, "optB88-vdW": 1.6, "HSE06-D3(BJ)": 1.57, "ωB97M-V": 1.58}, "log10_rate_constant_per_second": {"r²SCAN+rVV10": [0.7, 4.3, 6.7, 8.4], "rev-vdW-DF2": [4.0, 6.9, 8.9, 10.3], "optB88-vdW": [0.2, 3.8, 6.3, 8.0], "HSE06-D3(BJ)": [0.5, 6.5, 8.3], "ωB97M-V": [0.4, 4.0, 6.4, 8.2]}}, "log10_chance_that_a_colliding_molecule_reacts_before_it_leaves": {"r²SCAN+rVV10": [-18.4, -15.1, -13.0, -11.5], "rev-vdW-DF2": [-17.7, -14.7, -12.7, -11.2], "optB88-vdW": [-19.2, -15.3, -13.0, -11.4], "HSE06-D3(BJ)": [-17.5, -14.6, -12.5, -11.1], "ωB97M-V": [-19.8, -16.4, -14.1, -12.4], "spread": [2.3, 1.8, 1.6, 1.3]}, "log10_rate_per_site_per_second_if_it_were_the_only_reaction": {"r²SCAN+rVV10": [-13.1, -9.9, -7.8, -6.3], "rev-vdW-DF2": [-12.4, -9.5, -7.5, -6.0], "optB88-vdW": [-14.0, -10.1, -7.8, -6.3], "HSE06-D3(BJ)": [-12.3, -9.3, -7.4, -6.0], "ωB97M-V": [-14.5, -11.2, -8.9, -7.3], "spread": [2.2, 1.9, 1.5, 1.3]}}, {"equation": "MoO₂(acac)* + H₂ → MoHO(OH)(acac)*", "note": "By r²SCAN+rVV10 at 150 °C its product mostly falls back, so its rate rests on the assumed further step, and would be higher if that is quicker.", "vibrations": "calculated and estimated", "over_its_transition_state_from_the_bound_molecule": {"log10_prefactor_per_second_at_250_C": 10.8, "log10_rate_constant_per_second": {"r²SCAN+rVV10": [-7.9, -4.3, -1.9, -0.1], "rev-vdW-DF2": [-7.9, -4.3, -1.9, -0.1], "optB88-vdW": [-8.9, -5.2, -2.6, -0.7], "HSE06-D3(BJ)": [-9.6, -5.7, -3.1, -1.1], "ωB97M-V": [-10.3, -6.2, -3.5, -1.5], "spread": [2.4, 1.9, 1.6, 1.4]}}, "log10_rate_per_site_per_second_if_it_were_the_only_reaction": {"r²SCAN+rVV10": [-20.6, -18.7, -17.4, -16.5], "rev-vdW-DF2": [-21.4, -19.3, -17.9, -16.9], "optB88-vdW": [-21.6, -19.5, -18.1, -17.1], "HSE06-D3(BJ)": [-21.1, -19.1, -17.8, -16.8], "ωB97M-V": [-19.9, -18.1, -16.9, -16.0], "spread": [1.7, 1.4, 1.2, 1.1]}}]}, "run_times": ["r²SCAN+rVV10 relaxation, with the learned potential PET-MAD choosing the steps, 10 runs (105 to 120 atoms): 72 to 346 s each on 16 vCPUs (AMD EPYC, Intel Xeon).", "r²SCAN+rVV10 single point, with a search for lower electronic states, 16 runs (105 to 120 atoms): 94 to 705 s each on 16 vCPUs (AMD EPYC, Intel Xeon).", "r²SCAN+rVV10 relaxation of a molecule in the DFT code, with the learned potential PET-MAD choosing the steps, 2 runs (2 to 15 atoms): 13 to 48 s each on 8 vCPUs (AMD EPYC).", "r²SCAN+rVV10 single point of a molecule in the DFT code, with a search for lower electronic states, 2 runs (2 to 15 atoms): 18 to 47 s each on 8 vCPUs (AMD EPYC).", "search for the step's paths with the learned potential PET-MAD and D3(BJ), 3 runs (120 atoms): 1,270 to 2,796 s each on 16 vCPUs (AMD EPYC, Intel Xeon).", "first guesses at the step's saddles with the learned potential PET-MAD and D3(BJ), 3 runs (120 atoms): 304 to 579 s each on 16 vCPUs (AMD EPYC).", "searches for saddles and their ends with a learned potential, and not DFT, 9 runs (120 atoms): 3 to 112 s each on one shared H100.", "turning groups about their bonds, with no energies, 3 runs: 2 s each on 4 vCPUs (Intel Xeon).", "checks of the proposed structures with the learned potential PET-MAD and D3(BJ), 3 runs (120 atoms): 171 to 292 s each on 8 vCPUs (AMD EPYC, Intel Xeon).", "r²SCAN+rVV10 search for saddles and their ends in the DFT code, with the learned potential PET-MAD choosing the steps, 2 runs (120 atoms): 975 to 2,643 s each on 32 vCPUs (AMD EPYC, Intel Xeon).", "anneals by molecular dynamics, and relaxations with a learned potential, and not DFT, 2 runs (105 to 120 atoms): 53 to 61 s each on one shared H100.", "rev-vdW-DF2 single point of a molecule in the DFT code, with a search for lower electronic states, 2 runs (2 to 15 atoms): 10 to 33 s each on 8 vCPUs (AMD EPYC).", "optB88-vdW single point of a molecule in the DFT code, with a search for lower electronic states, 2 runs (2 to 15 atoms): 10 to 34 s each on 8 vCPUs (AMD EPYC).", "HSE06-D3(BJ) single point of a molecule in the DFT code, with a search for lower electronic states, 2 runs (2 to 15 atoms): 9 to 44 s each on 8 vCPUs (AMD EPYC).", "ωB97M-V single point of a molecule in the DFT code, with a search for lower electronic states, 2 runs (2 to 15 atoms): 25 to 109 s each on 8 vCPUs (AMD EPYC).", "rev-vdW-DF2 single point, with a search for lower electronic states, 2 runs (118 atoms): 55 to 61 s each on 16 vCPUs (AMD EPYC).", "optB88-vdW single point, with a search for lower electronic states, 2 runs (118 atoms): 60 to 72 s each on 16 vCPUs (AMD EPYC).", "HSE06-D3(BJ) single point, with a search for lower electronic states, 2 runs (118 atoms): 479 to 1,599 s each on 16 vCPUs (AMD EPYC, Intel Xeon).", "ωB97M-V single point, with a search for lower electronic states, 2 runs (118 atoms): 2,447 to 3,278 s each on 16 vCPUs (Intel Xeon).", "rev-vdW-DF2 single points on 4 structures in the DFT code, with a search for lower electronic states (120 atoms): 244 s on 16 vCPUs (Intel Xeon).", "optB88-vdW single points on 4 structures in the DFT code, with a search for lower electronic states (120 atoms): 708 s on 16 vCPUs (Intel Xeon).", "HSE06-D3(BJ) single points on 4 structures in the DFT code, with a search for lower electronic states (120 atoms): 1,816 s on 16 vCPUs (AMD EPYC).", "ωB97M-V single points on 4 structures in the DFT code, with a search for lower electronic states (120 atoms): 10,862 s on 16 vCPUs (Intel Xeon).", "rev-vdW-DF2 single points on 3 structures in the DFT code, with a search for lower electronic states (120 atoms): 357 s on 16 vCPUs (Intel Xeon).", "optB88-vdW single points on 3 structures in the DFT code, with a search for lower electronic states (120 atoms): 347 s on 16 vCPUs (AMD EPYC).", "HSE06-D3(BJ) single points on 3 structures in the DFT code, with a search for lower electronic states (120 atoms): 1,711 s on 16 vCPUs (AMD EPYC).", "ωB97M-V single points on 3 structures in the DFT code, with a search for lower electronic states (120 atoms): 6,255 s on 16 vCPUs (AMD EPYC).", "r²SCAN+rVV10 force constants by finite differences in the DFT code, 9 runs (105 to 120 atoms): 113 to 1,631 s each on 16 vCPUs (AMD EPYC, Intel Xeon).", "r²SCAN+rVV10 force constants by finite differences in the DFT code, 2 runs (2 to 15 atoms): 25 to 992 s each on 8 vCPUs (AMD EPYC, Intel Xeon)."]}